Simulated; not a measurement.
{"formula": "K3Mg2Cl6F", "space_group": "I4/mmm", "property": "orbital make-up of the electronic states", "method": {"name": "r²SCAN+rVV10, with Löwdin's projections of the states", "program": "our DFT code", "known_error": "In our tests on 61 crystals, our DFT code and VASP agreed within 0.05 eV on a centre and 1 point on a share nine times in ten, but another choice of orbitals often changes a share by 10 to 60% of itself, and typically moves a centre by 0.1 eV, or by 0.3 for an early metal's d and 0.7 for a metal's p."}, "notes": ["Our DFT code projects the states on free atoms' orbitals, made orthogonal by Löwdin's method, and our own script averages over energy, so counts and shares are approximate.", "A shell's centre is the mean energy of the middle 80% of its filled states, over all its element's atoms, and its marks are the means around their 10% and 90% points. Its count includes its share of the bonds, so a formally empty shell has one too.", "What a shell has below the lowest energy that is counted, as in the 2s bands of N, O and F, is left out, so its count can be short.", "Energies are from the valence-band top, and states are counted down to −12 eV, or −17 for K 3p. A shell may have gaps between its marks, so its centre is a mean and needn't be a level. Weight in a distant band can pull a mark far out, and the centre too.", "The shares of the highest filled and the lowest empty state are means over any states that are degenerate with them. Those within 0.3 eV can differ, since a flatter band nearby can outweigh that state.", "The remaining notes are on the crystal's structure and ground state.", "The gap of a halide in r²SCAN+rVV10 is typically 25 to 35% too narrow, by our tests."], "caution": "Some of these results are doubtful; see the notes after them.", "values": {"filled_shells": {"K 3p": {"electrons_per_atom": 6.0, "centre_eV": -11.27, "lower_mark_eV": -11.4, "upper_mark_eV": -11.1}, "Cl 3p": {"electrons_per_atom": 5.8, "centre_eV": -1.17, "lower_mark_eV": -2.7, "upper_mark_eV": -0.2}, "F 2p": {"electrons_per_atom": 5.8, "centre_eV": -2.91, "lower_mark_eV": -4.2, "upper_mark_eV": -1.5}}, "shares_within_0.3_eV_of_the_valence_band_top_percent": {"Cl 3p": 98, "F 2p": 1, "the rest": 1}, "shares_within_0.3_eV_of_the_conduction_band_bottom_percent": {"Cl 3p": 2, "the rest": 98}, "shares_of_the_highest_filled_state_percent": {"Cl 3p": 100}, "shares_of_the_lowest_empty_state_percent": {"the rest": 100}}, "structure": {"cell": {"a": 4.981, "c": 23.181}, "sites": [["K", "2a", 0, 0, 0], ["K", "4e", 0, 0, 0.1782], ["Mg", "4e", 0, 0, 0.417], ["Cl", "4e", 0, 0, 0.3095], ["Cl", "8g", 0, 0.5, 0.0845], ["F", "2b", 0, 0, 0.5]], "relaxed_in": "r²SCAN+rVV10", "starting_structure": "a calculated one, made by putting other elements into a structure from the Materials Project or the Crystallography Open Database and relaxing it with the learned potential PET-OMat"}, "ground_state": {"method": "r²SCAN+rVV10", "program": "our DFT code", "energy_above_hull_meV_per_atom": 28, "magnetic_order": "none"}, "notes_on_the_results": {"notes": ["The highest energy at which K 3p holds most of the states is −11.11 eV, and the next band begins 6.40 eV above that.", "The rest of the states lies in shells that aren't named, such as most elements' outer s, or in no orbital, as between the atoms. At the conduction-band bottom it is so large that the named shells are a poor description. Most metals' empty p shells aren't projected on, so their neighbours' counts and shares take in part of that weight."]}, "run_times": {"this_property": ["Our DFT code, r²SCAN+rVV10 single point with density of states (12 atoms, 5×5×5 k-mesh, 12×12×12 k-mesh for the density of states): 24 s on 16 vCPUs (Intel Xeon)."]}}